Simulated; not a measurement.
{"material": "AgMg(110) on Ni₂Si(100) (Co₂Si structure)", "family": "metal films on silicides and a germanide", "design": {"metal": "AgMg(110)", "substrate": "Ni2Si(100)"}, "interface": "AgMg(110) on Ni₂Si(100) (Co₂Si structure)", "metal_structure": "caesium chloride", "model": "A clean film on a clean face, at 0 K. It is strained to a common cell with at least six of its atoms to a layer, and never to a smaller one or a multiple of that, even where the two lattices match, so it usually meets the face at many different sites. The work of adhesion is the work to part them, or twice the metal's surface energy if that is less. The contact angle follows from it by the Young–Dupré equation.", "method": "r²SCAN+rVV10 with PAW at 450 eV, in the DFT code. The learned potential PET-MAD searched for the face's reconstruction and the film's placing, and DFT relaxed the lowest that it found, with the ceramic's lower half held and the film's outer layers rigid. There is no dipole correction. Each material's crystal and surface energy, and an insulator's band edges, were calculated once beforehand, and aren't among this design's timed runs.", "check_against_measurements": {"summary": "No measurement of wetting was found for these crystals, so the values are unchecked. On insulating oxides and halides, the same method's changes were 0.73 J/m² off, against 0.84 for predicting none.", "properties": {}}, "warnings": ["The film is perfectly ordered, and none of its elements is let gather at a face. Its contact angle is only formal."], "work_of_adhesion_J_per_m2": 2.18, "work_to_part_J_per_m2": 2.5, "work_to_part_before_sides_relax_J_per_m2": 2.75, "work_to_part_by_PET_MAD_J_per_m2": 2.17, "given_back_as_sides_relax_J_per_m2": {"film": 0.15, "ceramic": 0.1}, "contact_angle_degrees": 0, "metal_surface_energy_J_per_m2": 1.09, "ceramic_surface_energy_mean_of_both_faces_J_per_m2": 2.29, "first_layer_above_highest_ceramic_atom_angstrom": 1.77, "first_layer_to_nearest_ceramic_atom": {"Ag–Ni": {"least_angstrom": 2.54, "mean_angstrom": 2.64, "film_atoms": 5, "film_atoms_near_the_least": 5, "near_means_within_angstrom": 0.35}, "Ag–Si": {"least_angstrom": 2.67, "mean_angstrom": 2.84, "film_atoms": 5, "film_atoms_near_the_least": 4, "near_means_within_angstrom": 0.35}, "Mg–Ni": {"least_angstrom": 2.39, "mean_angstrom": 2.53, "film_atoms": 5, "film_atoms_near_the_least": 5, "near_means_within_angstrom": 0.35}, "Mg–Si": {"least_angstrom": 2.78, "mean_angstrom": 2.95, "film_atoms": 5, "film_atoms_near_the_least": 4, "near_means_within_angstrom": 0.35}}, "in_the_top_angstrom_of_a_cell_of_the_bare_face": "2 Ni and 2 Si", "area_angstrom2": 77.5, "film_principal_strains": [0.033, -0.0181], "angle_as_laid_between_film_shortest_in_plane_bond_and_face_shortest_repeat_degrees": 28.4, "k_mesh": [3, 3, 1], "crystals": ["Ni₂Si is indexed in Pnma, with a = 4.908 Å, b = 3.693 Å, c = 6.997 Å, as DFT relaxed it. It started from the Crystallography Open Database's entry 2310985, which PET-MAD relaxed first.", "AgMg is indexed in Pm-3m, with a = 3.288 Å, as DFT relaxed it. It started from the Crystallography Open Database's entry 1509456, which PET-MAD relaxed first."], "structure_relaxed_by_PET_MAD": {"cell_angstrom": [[3.693, 6.997, 0.0], [-7.386, 6.997, 0.0], [0.0, 0.0, 28.941]], "elements": ["Ni", "Ni", "Ni", "Ni", "Ni", "Ni", "Si", "Si", "Si", "Si", "Si", "Si", "Ni", "Ni", "Ni", "Ni", "Ni", "Ni", "Ni", "Ni", "Ni", "Ni", "Ni", "Ni", "Si", "Si", "Si", "Si", "Si", "Si", "Ni", "Ni", "Ni", "Ni", "Ni", "Ni", "Ni", "Ni", "Ni", "Ni", "Ni", "Ni", "Si", "Si", "Si", "Si", "Si", "Si", "Ni", "Ni", "Ni", "Ni", "Ni", "Ni", "Ni", "Ni", "Ni", "Ni", "Ni", "Ni", "Si", "Si", "Si", "Si", "Si", "Si", "Ni", "Ni", "Ni", "Ni", "Ni", "Ni", "Mg", "Mg", "Mg", "Mg", "Mg", "Ag", "Ag", "Ag", "Ag", "Ag", "Mg", "Mg", "Mg", "Mg", "Mg", "Ag", "Ag", "Ag", "Ag", "Ag", "Mg", "Mg", "Mg", "Mg", "Mg", "Ag", "Ag", "Ag", "Ag", "Ag", "Mg", "Mg", "Mg", "Mg", "Mg", "Ag", "Ag", "Ag", "Ag", "Ag"], "positions_angstrom": [[-2.773, 9.152, 5.5], [0.921, 2.156, 5.5], [0.921, 9.152, 5.5], [-6.466, 6.636, 6.156], [0.921, 6.636, 6.156], [-2.772, 6.636, 6.156], [-2.772, 11.343, 6.143], [0.921, 4.346, 6.143], [-2.772, 4.346, 6.143], [-0.926, 7.923, 6.118], [-4.619, 7.923, 6.118], [-0.926, 0.926, 6.118], [-0.926, 10.128, 6.807], [-4.619, 10.128, 6.807], [-0.926, 3.131, 6.807], [-4.619, 5.539, 7.31], [2.768, 5.539, 7.31], [-0.926, 5.539, 7.31], [-2.772, 8.48, 7.817], [-6.465, 8.48, 7.817], [0.922, 8.48, 7.817], [-2.771, 10.957, 8.434], [0.922, 3.96, 8.434], [-2.771, 3.96, 8.434], [-6.465, 6.26, 8.528], [0.921, 6.26, 8.528], [-2.772, 6.26, 8.528], [-0.924, 9.693, 9.004], [-4.617, 9.693, 9.004], [-0.924, 2.696, 9.004], [-0.925, 7.434, 9.233], [-4.618, 7.434, 9.233], [2.768, 7.434, 9.233], [-4.616, 4.945, 9.813], [-4.616, 11.942, 9.813], [-0.923, 4.945, 9.813], [-2.766, 8.984, 10.28], [0.902, 2.007, 10.27], [0.929, 9.004, 10.288], [-6.463, 6.54, 10.85], [0.918, 6.526, 10.81], [-2.761, 6.522, 10.794], [-2.758, 11.254, 10.992], [0.907, 4.266, 11.044], [-2.77, 4.262, 11.043], [-0.919, 7.714, 11.491], [-4.59, 7.72, 11.543], [2.747, 7.731, 11.534], [-0.921, 9.991, 11.682], [-4.624, 10.014, 11.598], [-0.931, 3.04, 11.694], [-4.565, 5.499, 12.23], [2.734, 5.478, 12.237], [-0.94, 5.555, 12.321], [-2.703, 8.276, 12.802], [-6.462, 8.408, 12.756], [0.864, 8.322, 12.811], [-2.765, 10.753, 13.204], [0.946, 3.828, 13.291], [-2.815, 3.817, 13.286], [-2.766, 13.058, 13.6], [0.924, 6.014, 13.93], [-2.787, 5.989, 14.016], [-0.916, 9.537, 14.011], [-4.588, 9.582, 13.848], [-0.985, 2.529, 13.95], [-0.936, 7.263, 14.305], [-4.63, 7.311, 14.053], [2.796, 7.295, 14.006], [-4.762, 4.808, 14.551], [-4.489, 11.834, 14.616], [-0.923, 4.684, 14.628], [-5.424, 14.038, 16.391], [-7.223, 18.321, 16.541], [-2.595, 15.487, 15.728], [-4.678, 19.969, 16.676], [-6.722, 24.11, 16.088], [-10.004, 19.833, 16.458], [-4.914, 16.837, 16.594], [-7.271, 21.219, 16.464], [-2.413, 18.238, 16.5], [-7.979, 15.678, 16.572], [-4.27, 12.041, 18.682], [-6.46, 16.258, 18.838], [-8.675, 20.479, 18.818], [-3.552, 17.671, 18.885], [-5.808, 21.938, 18.814], [-3.788, 14.858, 18.551], [-6.122, 19.126, 18.906], [-8.422, 23.253, 18.373], [-3.111, 20.475, 18.836], [-9.086, 17.685, 18.67], [-5.374, 14.191, 21.116], [-7.589, 18.389, 21.116], [-2.419, 15.59, 21.116], [-4.635, 19.788, 21.116], [-6.851, 23.986, 21.116], [-10.175, 19.788, 21.116], [-5.004, 16.99, 21.116], [-7.22, 21.188, 21.116], [-2.05, 18.389, 21.116], [-7.959, 15.59, 21.116], [-4.266, 12.092, 23.441], [-6.481, 16.29, 23.441], [-8.697, 20.488, 23.441], [-3.527, 17.689, 23.441], [-5.743, 21.887, 23.441], [-3.896, 14.891, 23.441], [-6.112, 19.089, 23.441], [-8.328, 23.287, 23.441], [-3.158, 20.488, 23.441], [-9.067, 17.689, 23.441]]}, "structure_relaxed_by_DFT": {"cell_angstrom": [[3.693, 6.997, 0.0], [-7.386, 6.997, 0.0], [0.0, 0.0, 28.941]], "elements": ["Ni", "Ni", "Ni", "Ni", "Ni", "Ni", "Si", "Si", "Si", "Si", "Si", "Si", "Ni", "Ni", "Ni", "Ni", "Ni", "Ni", "Ni", "Ni", "Ni", "Ni", "Ni", "Ni", "Si", "Si", "Si", "Si", "Si", "Si", "Ni", "Ni", "Ni", "Ni", "Ni", "Ni", "Ni", "Ni", "Ni", "Ni", "Ni", "Ni", "Si", "Si", "Si", "Si", "Si", "Si", "Ni", "Ni", "Ni", "Ni", "Ni", "Ni", "Ni", "Ni", "Ni", "Ni", "Ni", "Ni", "Si", "Si", "Si", "Si", "Si", "Si", "Ni", "Ni", "Ni", "Ni", "Ni", "Ni", "Mg", "Mg", "Mg", "Mg", "Mg", "Ag", "Ag", "Ag", "Ag", "Ag", "Mg", "Mg", "Mg", "Mg", "Mg", "Ag", "Ag", "Ag", "Ag", "Ag", "Mg", "Mg", "Mg", "Mg", "Mg", "Ag", "Ag", "Ag", "Ag", "Ag", "Mg", "Mg", "Mg", "Mg", "Mg", "Ag", "Ag", "Ag", "Ag", "Ag"], "positions_angstrom": [[-2.773, 9.152, 5.5], [0.921, 2.156, 5.5], [0.921, 9.152, 5.5], [-6.466, 6.636, 6.156], [0.921, 6.636, 6.156], [-2.772, 6.636, 6.156], [-2.772, 11.343, 6.143], [0.921, 4.346, 6.143], [-2.772, 4.346, 6.143], [-0.926, 7.923, 6.118], [-4.619, 7.923, 6.118], [-0.926, 0.926, 6.118], [-0.926, 10.128, 6.807], [-4.619, 10.128, 6.807], [-0.926, 3.131, 6.807], [-4.619, 5.539, 7.31], [2.768, 5.539, 7.31], [-0.926, 5.539, 7.31], [-2.772, 8.48, 7.817], [-6.465, 8.48, 7.817], [0.922, 8.48, 7.817], [-2.771, 10.957, 8.434], [0.922, 3.96, 8.434], [-2.771, 3.96, 8.434], [-6.465, 6.26, 8.528], [0.921, 6.26, 8.528], [-2.772, 6.26, 8.528], [-0.924, 9.693, 9.004], [-4.617, 9.693, 9.004], [-0.924, 2.696, 9.004], [-0.925, 7.434, 9.233], [-4.618, 7.434, 9.233], [2.768, 7.434, 9.233], [-4.616, 4.945, 9.813], [-4.616, 11.942, 9.813], [-0.923, 4.945, 9.813], [-2.761, 9.041, 10.287], [0.904, 2.067, 10.279], [0.928, 9.063, 10.292], [-6.464, 6.57, 10.826], [0.916, 6.556, 10.797], [-2.762, 6.547, 10.783], [-2.759, 11.303, 11.024], [0.905, 4.313, 11.076], [-2.771, 4.308, 11.084], [-0.922, 7.752, 11.474], [-4.593, 7.759, 11.509], [2.748, 7.772, 11.501], [-0.919, 10.034, 11.674], [-4.621, 10.057, 11.593], [-0.934, 3.074, 11.689], [-4.579, 5.553, 12.22], [2.735, 5.546, 12.229], [-0.937, 5.597, 12.308], [-2.711, 8.305, 12.771], [-6.462, 8.408, 12.738], [0.876, 8.34, 12.777], [-2.77, 10.792, 13.203], [0.941, 3.853, 13.28], [-2.812, 3.856, 13.299], [-2.774, 13.091, 13.638], [0.928, 6.041, 13.905], [-2.778, 6.023, 14.0], [-0.918, 9.575, 13.963], [-4.598, 9.618, 13.82], [-0.976, 2.565, 13.922], [-0.922, 7.298, 14.26], [-4.616, 7.354, 14.02], [2.785, 7.332, 14.008], [-4.76, 4.839, 14.539], [-4.501, 11.848, 14.599], [-0.913, 4.717, 14.61], [-5.443, 14.054, 16.379], [-7.192, 18.318, 16.498], [-2.591, 15.475, 15.712], [-4.671, 19.99, 16.659], [-6.739, 24.104, 16.079], [-10.041, 19.823, 16.448], [-4.871, 16.87, 16.563], [-7.315, 21.194, 16.445], [-2.385, 18.236, 16.492], [-8.009, 15.686, 16.507], [-4.265, 12.051, 18.664], [-6.459, 16.254, 18.779], [-8.681, 20.474, 18.786], [-3.55, 17.682, 18.862], [-5.82, 21.948, 18.767], [-3.767, 14.883, 18.505], [-6.121, 19.126, 18.868], [-8.435, 23.261, 18.342], [-3.105, 20.479, 18.83], [-9.059, 17.682, 18.624], [-5.369, 14.194, 21.076], [-7.585, 18.392, 21.076], [-2.414, 15.593, 21.076], [-4.63, 19.791, 21.076], [-6.846, 23.989, 21.076], [-10.17, 19.791, 21.076], [-5.0, 16.992, 21.076], [-7.216, 21.19, 21.076], [-2.045, 18.392, 21.076], [-7.954, 15.593, 21.076], [-4.261, 12.095, 23.4], [-6.477, 16.293, 23.4], [-8.693, 20.491, 23.4], [-3.522, 17.692, 23.4], [-5.738, 21.89, 23.4], [-3.892, 14.893, 23.4], [-6.108, 19.091, 23.4], [-8.324, 23.289, 23.4], [-3.153, 20.491, 23.4], [-9.062, 17.692, 23.4]]}, "work_of_adhesion_is_capped": "The calculated work to part is larger than the metal's own work of cohesion, so the work of adhesion is the latter. The work to part is the interface's, and a margin of under about 0.1 J/m² doesn't settle which would break first.", "run_times": ["search of a film's placings with PET-MAD (112 atoms): 89 s on 16 vCPUs (Intel Xeon).", "r²SCAN+rVV10 relaxation of a slab, 5 runs (40 to 112 atoms): 28 to 351 s each on 16 vCPUs (AMD EPYC, Intel Xeon)."]}